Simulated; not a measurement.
{"formula": "SrLaAgTe3", "space_group": "P2_1/m", "property": "refractive index and optical absorption", "method": {"name": "r²SCAN+rVV10 by independent particles, moved to HSE06's gap, without excitons, local fields, phonons or spin–orbit coupling", "program": "dft", "known_error": "In our tests on 54 crystals with direct gaps over 1.2 eV, it missed the refractive index measured below the gap by 3% on average, while Abbe numbers were about a quarter too high, and absorption near the edge was often only half the measured."}, "notes": ["If p, d or f levels of Te form a band edge, spin–orbit coupling mixes them, which can brighten a weak or forbidden transition, though not one that parity forbids, and can shrink the spread between polarisations. r²SCAN+rVV10 misplaces the f levels of La, so the transitions from or to them are unreliable.", "The onsets share the error of HSE06's gap. In our tests on 80 compounds of Cu or Ag, HSE06 missed the measured gap by 0.35 eV on average, and was usually too narrow.", "Coordinates of k are in the reciprocal axes of the conventional cell.", "The remaining notes are on the crystal's structure and ground state.", "r²SCAN+rVV10 puts Cu's and Ag's filled d levels too high, so such a compound's gap is typically 0.6 to 1.1 eV too narrow, and can close.", "With spin–orbit coupling a gap in r²SCAN+rVV10 is usually too narrow, so it needn't be nearer the real one than the gap without."], "caution": "Some of these results are doubtful; see the notes after them.", "values": {"refractive_index_at_long_wavelengths": 2.74, "electronic_permittivity": 7.49, "refractive_index_at_589_nm": 3.13, "refractive_index_at_589_nm_by_polarisation": {"at 8° from c": 3.1, "nearly perpendicular to the bc plane": 3.12, "along b": 3.17}, "birefringence_at_long_wavelengths": 0.031, "birefringence_at_589_nm": 0.066, "abbe_number": null, "onset_of_direct_absorption_at_1_per_μm_eV": 2.09, "onset_above_band_gap_eV": 0.79, "onset_of_direct_absorption_at_10_per_μm_eV": 2.78, "direct_absorption_at_589_nm_per_μm": 1.0, "efficiency_of_an_ideal_solar_cell_0.5_μm_thick_by_direct_absorption_percent": 13.8}, "structure": {"cell": {"a": 9.247, "b": 4.5, "c": 9.975, "beta": 102.93}, "sites": [["Ag", "2e", 0.0811, 0.25, 0.0774], ["Sr", "2e", 0.1874, 0.25, 0.7402], ["La", "2e", 0.6767, 0.25, 0.6704], ["Te", "2e", 0.0883, 0.25, 0.3659], ["Te", "2e", 0.5722, 0.25, 0.3354], ["Te", "2e", 0.7572, 0.25, 0.9958]], "relaxed_in": "r²SCAN+rVV10", "starting_structure": "a calculated one from the Open Quantum Materials Database"}, "ground_state": {"method": "r²SCAN+rVV10", "program": "dft", "energy_above_hull_meV_per_atom": 26, "magnetic_order": "none"}, "notes_on_the_results": {"notes": ["Every transition is moved up by 0.32 eV, which makes the least direct gap 1.33 eV, as in HSE06. The band gap in HSE06 is 1.30 eV, and without phonons nothing is absorbed between the two.", "The transition across r²SCAN+rVV10's least direct gap, at the zone-boundary point k = (0, 0, 0.5), is forbidden or nearly so: its Kane energy 2|p|²/m is under 0.01 eV. The first transition at that point whose mean Kane energy is 1 eV or more lies 1.27 eV higher.", "Direct absorption that is under 1 per μm, but can still matter in a thick piece, begins at the least direct gap of 1.33 eV.", "Some polarisation reaches 1 per μm at 2.02 eV, and at 2.31 eV all of them do, a spread of 0.29 eV. The first polarisation lies at 4° from c and the last along b, 90° apart.", "Up to 8 eV, the mean ε₂, smoothed by 0.1 eV, has peaks of 9.9 at 3.4 eV and 9.3 at 5.5 eV.", "Light of 589 nm lies above the direct gap, so the index there is the real part of a complex one, which we haven't tested and which can change fast with the wavelength. The mean index rises by 0.4506 from 656 to 486 nm, for an Abbe number of 4.7, which doesn't count, since the crystal absorbs at or near those wavelengths.", "Sunlight (AM1.5G) offers 35.9 mA/cm² above the band gap of 1.30 eV, of which a film 500 nm thick on a mirror, with no reflection at its front, absorbs 15.3. With only the radiative loss of a perfect absorber with that gap, a film's efficiency would be 13.8%.", "Spin–orbit coupling, which is left out, narrows the least direct gap by 0.14 eV, and may move the onsets by as much.", "The remaining notes are on the crystal's structure and ground state.", "The crystal's relaxation moved far from the starting structure."]}, "run_times": {"this_property": ["HSE06 single point with band energies (12 atoms, 48 k-points, bands at 2 k-points): 27 s on 32 vCPUs (AMD EPYC).", "HSE06 single point (12 atoms, 48 k-points): 23 s on 32 vCPUs (AMD EPYC).", "r²SCAN+rVV10 single point with independent-particle optics (12 atoms, 80 k-points, 192 bands, k·p interpolation between the k-points): 45 s on 16 vCPUs (AMD EPYC).", "r²SCAN+rVV10 single point with independent-particle optics (12 atoms, 80 k-points, 1 k-point for the optics, 55 empty bands): 22 s on 16 vCPUs (AMD EPYC).", "Together these used 45 vCPU-minutes."]}}